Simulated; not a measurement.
{"formula": "Cs4Mg3H10", "space_group": "Cmce", "property": "effective masses", "method": {"name": "r²SCAN without spin–orbit coupling or phonons, as the bare bands' conductivity masses, averaged over each edge's carriers at 300 K", "program": "The DFT code and BoltzTraP2 26.3.1", "known_error": "In our tests against HSE06 with spin–orbit coupling, r²SCAN's mean masses were 8% off for the electrons of 12 semiconductors and 13% off for the holes of nine, which were mostly too light."}, "notes": ["A carrier's mass is the harmonic mean over directions.", "The distance to the next band is the least at one k-point, among the states within 0.1 eV of the edge.", "Coordinates of k are in the reciprocal axes of the conventional cell.", "The remaining notes are on the crystal's structure and ground state.", "The measured crystal that matches it was made under high pressure, and may be only metastable at normal pressure.", "The gap in r²SCAN is typically 20 to 30% too narrow, by our tests."], "structure": {"cell": {"a": 6.236, "b": 14.729, "c": 13.708}, "sites": [["Cs", "8f", 0, 0.0464, 0.3609], ["Cs", "8f", 0, 0.2459, 0.1056], ["Mg", "4a", 0, 0, 0], ["Mg", "8f", 0, 0.1168, 0.8441], ["H", "8e", 0.25, 0.3918, 0.25], ["H", "8f", 0, 0.0235, 0.1416], ["H", "8f", 0, 0.2553, 0.3535], ["H", "16g", 0.2056, 0.0945, 0.9603]], "relaxed_in": "r²SCAN", "starting_structure": "a measured one, of the deuterated compound, from the Crystallography Open Database"}, "values": {"electron_mass_mₑ": 0.6, "electron_masses_by_direction_mₑ": {"along c": 0.54, "along a": 0.57, "along b": 0.72}, "electron_density_of_states_mass_mₑ": 0.94, "effective_density_of_conduction_states_at_300_K_per_cm3": 2.3e+19, "conduction_bottom_at": "near k = (0.45, 0, 0)", "distance_to_the_next_conduction_band_eV": 0.35, "hole_mass_mₑ": 2.1, "hole_masses_by_direction_mₑ": {"along b": 1.6, "along c": 1.9, "along a": 4.2}, "hole_density_of_states_mass_mₑ": 3.7, "effective_density_of_valence_states_at_300_K_per_cm3": 1.8e+20, "valence_top_at": "Γ", "distance_to_the_next_valence_band_eV": 0.0}, "ground_state": {"method": "r²SCAN", "program": "dft", "energy_above_hull_meV_per_atom": 0, "magnetic_order": "none"}, "run_times": {"this_property": ["r²SCAN single point with band energies, 6 runs (34 atoms, 16 k-points): from 7 s (bands at 23 k-points) to 34 s (bands at 320 k-points) on 16 vCPUs (AMD EPYC), summing to 2.3 min.", "r²SCAN single point with band energies (34 atoms, 16 k-points, bands at 1 k-point): 12 s on 4 vCPUs (AMD EPYC).", "BoltzTraP2, band interpolation and Boltzmann transport (34 atoms, 7 bands, 518 irreducible k-points): 9 s on 4 vCPUs (AMD EPYC).", "Together these used 38 vCPU-minutes."]}}